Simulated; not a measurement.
{"formula": "K2HfSnTe4", "space_group": "P2/m", "property": "refractive index and optical absorption", "method": {"name": "r²SCAN+rVV10 by independent particles, moved to HSE06's gap, without excitons, local fields, phonons or spin–orbit coupling", "program": "dft", "known_error": "In our tests on 54 crystals with direct gaps over 1.2 eV, it missed the refractive index measured below the gap by 3% on average, while Abbe numbers were about a quarter too high, and absorption near the edge was often only half the measured."}, "notes": ["Coordinates of k are in the reciprocal axes of the conventional cell."], "caution": "Some of these results are doubtful; see the notes after them.", "structure": {"cell": {"a": 7.781, "b": 4.339, "c": 8.331, "beta": 106.48}, "sites": [["K", "1a", 0, 0, 0], ["K", "1e", 0.5, 0.5, 0], ["Hf", "1f", 0, 0.5, 0.5], ["Sn", "1g", 0.5, 0, 0.5], ["Te", "2m", 0.2165, 0, 0.6992], ["Te", "2n", 0.2415, 0.5, 0.2942]], "relaxed_in": "r²SCAN+rVV10", "starting_structure": "a calculated one from the Alexandria database"}, "values": {"refractive_index_at_long_wavelengths": 3.26, "electronic_permittivity": 10.8, "refractive_index_at_589_nm": 2.64, "refractive_index_at_589_nm_by_polarisation": {"along a": 2.41, "along b": 2.54, "perpendicular to the ab plane": 2.97}, "birefringence_at_long_wavelengths": 1.025, "birefringence_at_589_nm": 0.56, "abbe_number": null, "onset_of_direct_absorption_at_1_per_μm_eV": 1.28, "onset_above_band_gap_eV": 0.91, "onset_of_direct_absorption_at_10_per_μm_eV": 1.53, "direct_absorption_at_589_nm_per_μm": 39, "efficiency_of_an_ideal_solar_cell_0.5_μm_thick_by_direct_absorption_percent": 5.2}, "ground_state": {"method": "r²SCAN+rVV10", "program": "dft", "energy_above_hull_meV_per_atom": 0, "magnetic_order": "none"}, "notes_on_the_results": {"notes": ["Every transition is moved up by 0.29 eV, which makes the least direct gap 0.49 eV, as in HSE06. The band gap in HSE06 is 0.37 eV, and without phonons nothing is absorbed between the two.", "The transition across r²SCAN+rVV10's least direct gap, at the zone-boundary point k = (0.5, 0, 0), is weak: its Kane energy 2|p|²/m is 0.10 eV, as a mean over polarisations. The first transition at that point whose mean Kane energy is 1 eV or more lies 0.95 eV higher.", "Direct absorption that is under 1 per μm, but can still matter in a thick piece, begins at the least direct gap of 0.49 eV.", "Some polarisation reaches 1 per μm at 0.49 eV, but from 0.65 to 1.22 eV none does, and only at 1.91 eV do they all. The first polarisation lies at 9° from a and the last perpendicular to the ab plane, 83° apart. In between, the strongest absorption falls back to 0.39 per μm, at 1.10 eV.", "Up to 7 eV, the mean ε₂, smoothed by 0.1 eV, has peaks of 0.63 at 0.6 eV, 14 at 1.9 eV and 12 at 4.3 eV.", "Light of 589 nm lies above the direct gap, so the index there is the real part of a complex one, which we haven't tested and which can change fast with the wavelength. The mean index doesn't rise from 656 nm to 486, where it is 3.87 and 2.86, so it has no Abbe number.", "The mean indices, the absorption, its onsets and the efficiency are from n and k averaged over the three principal polarisations, whose permittivities are the eigenvalues of the complex tensor. The electronic permittivity is the mean of those eigenvalues in the static limit, and so needn't be the mean index squared. At 589 nm the three polarisations have indices of 2.41, 2.54 and 2.97, and coefficients 4πk/λ of 86, 31 and 1.3 per μm. The onsets that are given for single polarisations are for linear ones, which needn't be these. Where the polarisations differ much, a real film or powder can be far from their mean, depending on its grains' size and orientation. Strong transitions at lower photon energies push at least one polarisation's ε₁ near or below zero there. Local fields and those transitions' lifetimes would move and weaken that resonance, so the values at this wavelength are only rough.", "Sunlight (AM1.5G) offers 67.3 mA/cm² above the band gap of 0.37 eV, of which a film 500 nm thick on a mirror, with no reflection at its front, absorbs 46.5 by direct transitions. With only the radiative loss of a perfect absorber with that gap, a film's efficiency would be 5.2%. That is as uncertain as the absorption near the edge.", "The shift exceeds the gap that it corrects, so the strength of the absorption near the edge is uncertain. If p, d or f levels of Te form a band edge, spin–orbit coupling mixes them, which can brighten a weak or forbidden transition, though not one that parity forbids, and can shrink the spread between polarisations.", "Spin–orbit coupling, which is left out, narrows the least direct gap by 0.06 eV, and may move the onsets by as much.", "Spin–orbit coupling may invert these bands, which would make this spectrum's edge false.", "A weaker band lies below the main absorption, and the onset at 1 per μm may be either's.", "The onsets share the error of HSE06's gap. In our tests on 27 semiconductors to which it gave under 1 eV, HSE06 missed the measured gap by 0.2 eV on average.", "The remaining notes are on the crystal's structure and ground state.", "In r²SCAN+rVV10, a gap as narrow as this crystal's is often half the real one, or less."]}, "run_times": {"this_property": ["HSE06 single point with band energies, 2 runs (8 atoms, 54 k-points): 14 s (bands at 8 k-points) and 34 s (bands at 5 k-points) on 16 vCPUs.", "r²SCAN+rVV10 single point with independent-particle optics (8 atoms, 120 k-points, 60-point k-mesh for the optics, 113 bands, k·p interpolation between the k-points): 2.0 min on 4 vCPUs (Intel Xeon).", "r²SCAN+rVV10 single point with independent-particle optics (8 atoms, 120 k-points, 1 k-point for the optics, 17 empty bands): 61 s on 4 vCPUs (Intel Xeon).", "Together these used 25 vCPU-minutes."]}}